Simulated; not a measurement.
{"step": "SiI3* → SiI2* + I*", "covered_by": "Si*, 14 in the cell, or 13.4 a nm²", "face": "δ-Ni₂Si(100)", "about": "Part of a network of reactions for the thermal atomic layer deposition of Ni2Si on itself. The slab was cut from the crystal at rev-vdW-DF2's lattice (a = 5.016, b = 3.715, c = 7.040 Å), and is 6.9 Å thick, with its lowest 44% of atoms held and Ni outermost. In rev-vdW-DF2 it had the lowest surface energy, by only 1 to 3%, of 57 endings of 9 low-index faces that aren't polar, each in its smallest cell, at chemical potentials midway between those of the film's equilibria with its two neighbouring solids. In rev-vdW-DF2's tests of this slab with Cl, CO and an adatom, a finer k-mesh than the energies' moved an energy of adsorption by up to 0.007 eV (0.5%), a wider cell (where the site was the same) by 0.009 eV (0.7%), and more held layers by 0.07 eV (5.0%), where the percentages are of those energies' mean size. The film is taken to be this form of the crystal, though it may grow in another, or be amorphous.", "method": "Plane-wave PAW DFT in our DFT code. rev-vdW-DF2 made the structures and vibrations, from starts that learned potentials proposed, and r²SCAN+rVV10, optB88-vdW and RPBE are single points on those structures. optB88-vdW is close kin to rev-vdW-DF2, so their agreement shows little. RPBE has no dispersion, so it binds large fragments too weakly, to the slab and to each other. A star marks what is adsorbed. Energies are electronic, with no zero-point energy unless they say so. PET-MAD ran with D3 dispersion. The slab is Ni48Si24, with its lowest 32 atoms held, in a cell of 1.05 nm² by 25 Å, with a dipole correction. Its k-mesh is 2×2 shifted for structures and 3×3 for energies, which are extrapolated from a Gaussian smearing of 0.2 eV. Each energy had a search for lower electronic states. rev-vdW-DF2's also tested for a magnet, and the other methods have spin only where it found one. In a bond or a structure the slab's atoms are marked (s) and the layer's (l), and z is from the slab's highest atom under the layer alone. Atoms count as bonded within 1.22 times the sum of their covalent radii plus 0.1 Å, and hollows of different stacking aren't told apart. Wavenumbers are with the slab held still, so by the reduced mass the stretch of a bond to one of its atoms is too low, by up to about half where that atom is much the lighter. The layer is held still too, so the stretch of a heavy atom's bond to one of its light atoms can be several times too low. The layer serves as the surface. Its atoms stay near their places in the lowest arrangement found in which all touch the slab, and none of the slab's moves by over about 1.8 Å. Each energy is taken against that layer alone. Whatever the equation names is added to the whole layer. Whether such a layer would form, or last at a process's temperature, isn't tested here. Each reactant and product is at its lowest found, in a cell of its own with the whole layer.", "the_layer_alone_in_rev-vdW-DF2": {"copies_by_their_bonds": {"Si to 2 Ni": 4, "Si to 3 Ni and 2 Si": 4, "Si to 2 Ni and 1 Si": 2, "Si to 3 Ni and 1 Si": 2, "Si to 1 Ni": 2}, "contacts_of_bonding_length_between_copies": {"Si–Si": 18}}, "search": "The learned potential PET-MAD began 18 scans and 40 guesses with the bonds half made, and refined the lowest. DFT tried 2 of its lowest paths, and a lower one may exist. Moves between sites are taken to be faster than the step.", "known_errors": ["Against 15 barriers of small molecules on Ru, Rh, Ir and NiAl, derived from measurements (three are those of functionals that match molecular beams, one of them RPBE), the mean absolute error was 0.41 eV (46% of the mean size) in rev-vdW-DF2, 0.50 (55%) in r²SCAN+rVV10, 0.35 (39%) in optB88-vdW and 0.16 (18%) in RPBE. On average rev-vdW-DF2 put the 7 from the gas 0.56 eV (77%) too low, the 5 splittings on the surface 0.29 eV (31%) too low and the 3 recombinations 0.28 eV (22%) too high. In rev-vdW-DF2, 29 differences between them of over 0.2 eV (0.87 on average) were 58% off, and 86% had the right sign. So rev-vdW-DF2 missed our pass mark (0.2 eV and 25%, with differences under 50% off and 85% right in sign). RPBE met it. Trends between faces are barely tested. No measured case had a halogen, a precursor or a large ligand, or was on Mo or a silicide.", "That check is of clean faces. Among spectators only two values were checked, water's binding among O on Ru and CO's barrier to burning among O on Rh (with 0.44 of a layer, against the measured 0.5), and the mean absolute error was 0.18 eV (20% of the mean size) in rev-vdW-DF2, 0.33 (37%) in r²SCAN+rVV10, 0.18 (21%) in optB88-vdW and 0.27 (30%) in RPBE. These are too few for a pass.", "A lower arrangement may exist. A fragment that is no step's reactant has seldom had such a start.", "Of 161 random states and tops on covered faces, a search twice as long from another seed found one lower by over 0.1 eV for 29 (18%), by 1.12 eV at most, and only a higher one for 25. It found one for 1 of the 2 that had none.", "In 14 random cases with no spin in the narrower cells, VASP's r²SCAN+rVV10 gave the saddles' heights over their two ends within 0.008 eV of this program's on average (1.0% of their mean size), and 0.04 eV at worst."], "outcome": "The top is a saddle that was converged on DFT's forces, with a negative curvature along its mode. DFT relaxations from its two sides gave the structures before and after it. Those could stop at 0.05 eV/Å, so either may be a shelf and no true minimum.", "top_above_the_reactants_eV": {"covered": {"rev-vdW-DF2": 0.49, "r²SCAN+rVV10": 0.64, "optB88-vdW": 0.5, "RPBE": 0.67, "range": "0.18 eV, 31% of their mean size (0.15 eV without RPBE)"}, "clean": {"rev-vdW-DF2": 0.0, "r²SCAN+rVV10": 0.0, "optB88-vdW": 0.0, "RPBE": 0.0}}, "top_above_the_products_eV": {"covered": {"rev-vdW-DF2": 1.01, "r²SCAN+rVV10": 1.3, "optB88-vdW": 0.94, "RPBE": 1.16, "range": "0.36 eV, 33% of their mean size (0.36 eV without RPBE)"}, "clean": {"rev-vdW-DF2": 0.88, "r²SCAN+rVV10": 0.85, "optB88-vdW": 0.82, "RPBE": 0.57}}, "reaction_energy_eV": {"covered": {"rev-vdW-DF2": -0.52, "r²SCAN+rVV10": -0.67, "optB88-vdW": -0.44, "RPBE": -0.5, "range": "0.23 eV, 43% of their mean size (0.23 eV without RPBE)", "signs": "agree"}, "clean": {"rev-vdW-DF2": -0.88, "r²SCAN+rVV10": -0.85, "optB88-vdW": -0.82, "RPBE": -0.58}}, "rise_of_the_top_from_the_clean_face_eV": {"rev-vdW-DF2": 1.76, "r²SCAN+rVV10": 1.9, "optB88-vdW": 1.63, "RPBE": 1.74, "range": "0.27 eV, 15% of their mean size (0.27 eV without RPBE)", "signs": "agree"}, "rates": {"about": "By transition-state theory, at kT/h over the highest in free energy of the top and the two sides, with no tunnelling, diffusion or count of equivalent paths. Where two fragments meet, a constant is per site, and is to be multiplied by both coverages. The adsorbate's atoms vibrate harmonically on a rigid slab, with imaginary modes and those under 50 cm⁻¹ raised to that, which understates the entropy of what is loosely bound. They leave out the layer's own vibrations and the entropy of its arrangements.", "°C": [200, 300, 400], "forward": {"rev-vdW-DF2_zero_point_change_to_the_top_eV": -0.02, "rev-vdW-DF2_prefactor_over_the_top_at_300_°C_per_s": "7.2e+12", "log10_rate_constant_per_s": {"rev-vdW-DF2": [7.8, 8.7, 9.3], "r²SCAN+rVV10": [6.2, 7.4, 8.2], "optB88-vdW": [7.7, 8.6, 9.2], "RPBE": [5.9, 7.1, 8.0], "range": [1.9, 1.6, 1.3], "range_without_RPBE": [1.6, 1.3, 1.1]}}, "backward": {"rev-vdW-DF2_zero_point_change_to_the_top_eV": -0.01, "rev-vdW-DF2_prefactor_over_the_top_at_300_°C_per_s": "7.2e+12", "log10_rate_constant_per_s": {"rev-vdW-DF2": [2.2, 4.1, 5.4], "r²SCAN+rVV10": [-0.9, 1.5, 3.2], "optB88-vdW": [3.0, 4.7, 5.9], "RPBE": [0.6, 2.7, 4.3], "range": [3.9, 3.2, 2.7], "range_without_RPBE": [3.9, 3.2, 2.7]}}}, "in_rev-vdW-DF2": {"apart": {"SiI3*": "Si to 1 Si", "I*": "I to 1 Si", "SiI2*": "Si to 2 Si"}, "along_the_path": {"before": {"eV_against_the_top_on_the_structures_mesh": -0.49, "parting_I1–Si2_Å": 2.52, "bonded": "Si to 1 Si"}, "top": {"eV_against_the_top_on_the_structures_mesh": 0.0, "parting_I1–Si2_Å": 3.38, "bonded": "I to 1 Si; Si to 1 Si"}, "after": {"eV_against_the_top_on_the_structures_mesh": -0.66, "parting_I1–Si2_Å": 4.75, "bonded": "I to 1 Si; Si to 2 Si"}}, "at_the_top": {"bonds_to_the_slab_Å": {"I1–Si(l)": [2.63], "Si2–Si(l)": [2.36]}, "own_bonds_Å": {"Si2–I3": 2.45, "Si2–I4": 2.47}, "bader_charge_e": -0.43, "bader_charges_e": {"I1": -0.4, "Si2": 0.75, "I3": -0.41, "I4": -0.36}, "work_function_eV": {"the_layer_alone": 4.92, "with_it": 4.69}, "wavenumbers_cm-1": "136i 16 20 36 43 44 50 58 109 111 367 381", "structure_Å": "I1 0.00 0.00 3.84; Si2 -2.77 1.85 3.28; I3 -4.38 1.29 5.04; I4 -1.43 3.81 3.95; Si(l) -1.00 -1.07 1.65; Si(l) -2.83 0.44 1.39"}}, "notes": ["The clean face's top is no saddle."], "doubts": ["Some of these results are doubtful; see the notes after them."], "notes_on_the_results": {"doubts": ["SiI3* moves an atom of the slab or the layer by 0.77 Å, so it doesn't simply lie on the face as that was cut.", "In rev-vdW-DF2 2 of 4 starts of SiI3* on the clean face didn't stay as they were. The lowest of those became SiI2* + I*, 0.30 eV below the given state, which may be short-lived.", "I* moves an atom of the slab or the layer by 0.78 Å, so it doesn't simply lie on the face as that was cut.", "SiI2* moves distant atoms of the slab or the layer by up to 0.41 Å, so its energy may include a change of the face itself.", "SiI2* on the clean face is 0.12 eV higher in rev-vdW-DF2 in the lowest pose found with no bond past the usual limit.", "The top moves an atom of the slab or the layer by 0.82 Å, so it doesn't simply lie on the face as that was cut."]}, "run_times": ["a search for a fragment's layers with the learned potential PET-MAD (97 atoms): 3,870 s on 16 vCPUs (AMD EPYC).", "anneals by molecular dynamics, and relaxations with a learned potential, and not DFT (86 atoms): 100 s on one shared H100.", "relaxations with a learned potential, and not DFT (86 atoms): 1 s on one shared H100.", "rev-vdW-DF2 relaxation of a slab in our DFT code, 5 runs (86 atoms): 56 to 125 s each on 16 vCPUs (AMD EPYC, Intel Xeon).", "rev-vdW-DF2 single point on a slab in our DFT code, with a search for lower electronic states, 4 runs (86 to 90 atoms): 45 to 641 s each on 16 vCPUs (AMD EPYC, Intel Xeon).", "a search for a fragment's poses with the learned potential PET-MAD (90 atoms): 480 s on 16 vCPUs (AMD EPYC).", "a search for a step's saddles with the learned potential PET-MAD (90 atoms): 1,275 s on 16 vCPUs (AMD EPYC).", "rev-vdW-DF2 search for a saddle and its ends in our DFT code, with the learned potential PET-MAD choosing the steps (90 atoms): 636 s on 16 vCPUs (AMD EPYC).", "r²SCAN+rVV10 single point on a slab in our DFT code, with a search for lower electronic states, 2 runs (86 to 90 atoms): 115 to 212 s each on 16 vCPUs (AMD EPYC, Intel Xeon).", "optB88-vdW single point on a slab in our DFT code, with a search for lower electronic states, 2 runs (86 to 90 atoms): 47 to 66 s each on 16 vCPUs (AMD EPYC, Intel Xeon).", "RPBE single point on a slab in our DFT code, with a search for lower electronic states, 2 runs (86 to 90 atoms): 58 to 112 s each on 16 vCPUs (AMD EPYC, Intel Xeon).", "rev-vdW-DF2 force constants of an adsorbate by finite differences in our DFT code (90 atoms): 551 s on 16 vCPUs (Intel Xeon)."]}